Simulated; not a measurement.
{"formula": "RbMg4Sb2As", "space_group": "P4/mmm", "property": "Bader charges", "method": {"name": "r²SCAN+rVV10, with Bader's analysis of the density", "program": "our DFT code", "known_error": "In our tests on over 100 crystals, our DFT code's and VASP's mean charges of an element differed by 0.01 e in the median, and by about 0.3 e at most, in perchlorates, where our DFT code's match a calculation with all the electrons."}, "notes": ["A Bader charge is not an oxidation state: in a salt it's usually smaller, and in an alloy it also counts how the atoms share the space.", "Our own script averages the atoms' charges, and gives any maximum of the density on a bond between two like atoms of a non-metal or metalloid to those atoms.", "The values leave out spin–orbit coupling.", "The remaining notes are on the crystal's structure and ground state.", "Without spin–orbit coupling, a narrow gap in r²SCAN+rVV10 of a compound of Sb, Te, Hg or Tl can be too wide as well as too narrow."], "structure": {"cell": {"a": 4.601, "c": 10.868}, "sites": [["Rb", "1a", 0, 0, 0], ["Mg", "4i", 0, 0.5, 0.3466], ["Sb", "2h", 0.5, 0.5, 0.2021], ["As", "1b", 0, 0, 0.5]], "relaxed_in": "r²SCAN+rVV10", "starting_structure": "a calculated one from the Open Quantum Materials Database"}, "values": {"mean_charges_e": {"Rb": 0.8, "Mg": 1.55, "Sb": -2.23, "As": -2.56}, "mean_basin_volumes_Å3": {"Rb": 31.0, "Mg": 7.5, "Sb": 60.5, "As": 48.0}}, "ground_state": {"method": "r²SCAN+rVV10", "program": "our DFT code", "energy_above_hull_meV_per_atom": 31, "magnetic_order": "none"}, "run_times": {"this_property": ["Our DFT code, r²SCAN+rVV10 single point with Bader charges (8 atoms, 192 k-points): 17 s on 4 vCPUs (Intel Xeon)."]}}